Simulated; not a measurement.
{"subject": "A step of wet etching: the Si–O bond of Si(CH₃)₂(OH)–OSi(OH)₃, attacked in water by OH⁻, with 3 further water molecules", "context": "The cluster is a free molecule that stands for one site of a low-k organosilicate, with no lattice to hold it. The etchant is met in TMAH, KOH and ammonia baths. Clusters and etchants are crossed systematically, so this needn't be a workable etch, and one step's rate isn't a film's etch rate.", "cluster_smiles": "C[Si:1](C)(O)[O:2][Si](O)(O)O", "etchant_smiles": "[OH-:3]", "numbered_atoms": "1 is the centre, 2 leaves it, and 3 or an atom like it attacks. Protons on N, O, S and halogens are free to move, so the names are of the starting forms.", "total_charge": -1, "method": {"search": "A learned potential (OrbMol-v2), with a correction for the solvent that we fitted to DFT, searched at random for the complexes, intermediates and saddles, with protons passing directly or by way of the other molecules. It kept only paths on which the named etchant breaks the named bond, though a water may bind the centre too, and which leave the cluster's other bonds whole. So an attack by another of the molecules, on another bond or on a capping group may be faster. Most of that search ran on a quicker network that we taught to copy the potential, which then refined the lowest. All structures are closed shells, so no path by way of radicals, or of the solid's own electrons and holes, was searched.", "structures_and_vibrations": "B3LYP-D4 in PySCF, in a C-PCM continuum of water with SMD's radii (but at least 2 Å for metals), then converged the lowest candidates, followed each saddle downhill to both its ends by relaxations in short steps, and gave the vibrations, by differences of its forces. Its basis is def2-SVP on H to F, and def2-TZVP on heavier atoms without the main groups' f functions, with diffuse functions on N, chalcogens and halogens. Every structure, vibration and energy here is from DFT or beyond. ", "energies": "Final energies are single points by PySCF, in the def2-TZVPD basis with density fitting, in SMD's continuum of water at 25 °C, with SMD18's radii for Br and I and at least 2 Å for each metal. Elements past Kr have def2's scalar-relativistic core potentials, and there is no other relativity, no spin–orbit coupling and no counterpoise correction. The second continuum is C-PCM, with 1.2 times the van der Waals radii (1.32 Å for H, and at least 2.4 Å for metals) and no surface tensions. The values in a vacuum are on the same structures. There most ions with two or more negative charges don't bind their last electrons, which only the basis holds in. CCSD(T) is a composite estimate of its basis limit in a vacuum, with ωB97M-V's solvation energy added: Hartree–Fock in quadruple zeta, MP2's correlation extrapolated from triple and quadruple zeta (both by PySCF), and Psi4's DLPNO-CCSD(T) less its local MP2 in triple zeta, with its normal cut-offs, but for a tight one on pairs and looser ones on triples. The bases are jun-cc-pV(n+d)Z for H, B to F and Al to Cl, cc-pwCVnZ for the d block, and aug-cc-pwCVnZ less its highest diffuse shell for the heavier p block, with core potentials from Cu on. The d block's outer cores and the heavier p block's d shells are correlated, and other cores are frozen. On 14 small reactions of ours, the local approximation was 0.014 eV (0.6% of their mean size) from canonical CCSD(T) on average, and at most 0.04 eV (3%), and bound every complex a little too weakly.", "charges_and_bond_orders": "Charges, Wiberg's bond orders (both in intrinsic atomic orbitals) and frontier levels are ωB97M-V's in SMD. Atoms are numbered by their lines in that point's own structure, and angles are in degrees.", "free_energies": "A free energy adds to each method's energy the zero-point and thermal terms of a rigid rotor and harmonic oscillator, with Grimme's free-rotor entropy for soft modes, at 1 mol/L. Each state is the lowest arrangement that was found for it, with no symmetry number or entropy of conformers, so values are for one bond. Changes of conformer and of hydrogen bonds, the moves of protons away from an intermediate's centre or within the reactants' and products' complexes, and a metal's uptake of water are all taken to be fast.", "barriers_and_rates": "The barrier is the largest rise in free energy along the path, from the separate reactants, their complex, or any intermediate that is reached before that rise's top. B3LYP-D4, with estimated thermal terms, judges which minima off the path are so reached. But where such a minimum seemed deep enough to raise the barrier, and its way in lay within about 30 kJ/mol of that top, ωB97M-V at 25 °C settles it for all methods. Every method's barrier is along the path that is lowest by ωB97M-V, which needn't be its own lowest. Rates are Eyring's, with no tunnelling or recrossing. The continuum is that of pure water at 25 °C at every temperature, which is a rough stand-in for a hot or concentrated bath, and its own entropy is counted in the energy. Bringing molecules together costs a gas's entropy here, so a barrier from the separate reactants probably grows too fast with temperature, by roughly 15 kJ/mol in 100 K, and these rates give no reliable activation energy."}, "known_errors": "These calculations missed their check against measurements, in every method. On 31 measured rates of molecules in water, ωB97M-V's barriers are 13 kJ/mol (17%) off on average, which is over a hundredfold in rate. It orders 49 of 53 clearly different pairs of molecules' rates rightly, but its differences are about as far off as the measured ones are large. Against 19 etch rates of Si, Ge and their compounds, each taken as one site's barrier, it's 27 kJ/mol (30%) off, and orders only 16 of 21 clear pairs rightly, so it doesn't predict selectivities. Its 22 activation energies are 30 kJ/mol (51%) too low on average. No molecule tested an oxidation, fluoride's attack on Si, or any bond of Si or Ge but Si–O, and nothing tested HfO₂, ZrO₂, a low-k film or any III–V compound but AlN. For Si–O bonds, ωB97M-V's barriers are 13 kJ/mol (19%) too high on average for four methylsiloxanes with H₃O⁺ and OH⁻, but 30 (30%) too low against six etch rates of silica. Water's own path also runs in such a bath, so a barrier above water's doesn't mean that this etchant slows the step. In our own tests, three new searches in place of the one, with an earlier and less thorough way of following them up, moved 102 barriers by 4 kJ/mol (6%) on average, 13 of them by over 10, and by at most 26. Converging and vibrating the structures again in a triple-zeta basis on every atom moved 21 smaller cases' barriers by 1.2 kJ/mol (1.4%) on average, and by at most 4. The forces leave out the grid's response. Adding it, on a finer grid, moved 34 structures' free energies by 0.3 kJ/mol on average (0.4% of a typical barrier), and by at most 3.", "separate_reactants": {"about": "The zero of every level is the cluster alone at 1 mol/L, and the etchant together with its waters at 1 mol/L, each in the continuum.", "cluster": {"centre": "Si2", "centre's_charge": 1.74, "centre's_neighbours": [{"atoms": "Si2–O5", "group": "O(Si), which leaves", "length_ang": 1.662, "bond_order": 0.69, "charge": -1.02, "hydrogen_bonds_accepted": 0}, {"atoms": "Si2–C1", "group": "CH₃", "length_ang": 1.854, "bond_order": 0.81, "charge": -0.94, "angle_from_the_leaving_atom": 108}, {"atoms": "Si2–C3", "group": "CH₃", "length_ang": 1.847, "bond_order": 0.83, "charge": -0.92, "angle_from_the_leaving_atom": 108}, {"atoms": "Si2–O4", "group": "OH", "length_ang": 1.663, "bond_order": 0.75, "charge": -0.91, "hydrogen_bonds_accepted": 0, "angle_from_the_leaving_atom": 109}], "highest_filled_eV": -10.476, "lowest_empty_eV": 0.601}, "etchant_with_its_waters": {"molecules": "OH⁻ + 3 H₂O", "highest_filled_eV": -9.85}}, "mechanism": "associative: the centre takes a new group, and the bond breaks afterwards", "lowest_path_found": [{"point": "the reactants' complex", "molecules": "Si₂C₂H₉O₅⁻ + 4 H₂O", "free_energy_at_25_C_kJ_per_mol": {"ωB97M-V": -24.4, "PBE0-D3(BJ)": -25.9, "r²SCAN-D4": -30.7, "LC-ωPBE-D3(BJ)": -19.0, "ωB97M-V in C-PCM": -30.4}, "energy_without_thermal_terms_by_ωB97M-V_kJ_per_mol": -102.0, "centre": "Si2", "centre's_charge": 1.72, "centre's_neighbours": [{"atoms": "Si2–O5", "group": "O(Si), which leaves", "length_ang": 1.654, "bond_order": 0.73, "charge": -1.02, "hydrogen_bonds_accepted": 0}, {"atoms": "Si2–C1", "group": "CH₃", "length_ang": 1.855, "bond_order": 0.81, "charge": -0.93, "angle_from_the_leaving_atom": 108}, {"atoms": "Si2–C3", "group": "CH₃", "length_ang": 1.853, "bond_order": 0.82, "charge": -0.92, "angle_from_the_leaving_atom": 110}, {"atoms": "Si2–O4", "group": "OH", "length_ang": 1.668, "bond_order": 0.73, "charge": -0.91, "hydrogen_bonds_accepted": 1, "angle_from_the_leaving_atom": 108}], "imaginary_modes_counted_as_real_per_cm": ["10i"]}, {"point": "saddle 1", "what": "Between the two ends of its descents, Si2–O13 forms.", "unstable_mode_per_cm": "156i", "that_mode_mostly_changes": ["Si2–O13"], "free_energy_at_25_C_kJ_per_mol": {"ωB97M-V": 49.8, "PBE0-D3(BJ)": 49.9, "r²SCAN-D4": 41.4, "LC-ωPBE-D3(BJ)": 57.7, "ωB97M-V in C-PCM": 39.6}, "energy_without_thermal_terms_by_ωB97M-V_kJ_per_mol": -31.2, "centre": "Si2", "centre's_charge": 1.69, "centre's_neighbours": [{"atoms": "Si2–O5", "group": "O(Si), which leaves", "length_ang": 1.654, "bond_order": 0.71, "charge": -1.01, "hydrogen_bonds_accepted": 0}, {"atoms": "Si2–C1", "group": "CH₃", "length_ang": 1.869, "bond_order": 0.81, "charge": -0.9, "angle_from_the_leaving_atom": 116}, {"atoms": "Si2–C3", "group": "CH₃", "length_ang": 1.87, "bond_order": 0.8, "charge": -0.91, "angle_from_the_leaving_atom": 119}, {"atoms": "Si2–O4", "group": "OH", "length_ang": 1.747, "bond_order": 0.59, "charge": -0.9, "hydrogen_bonds_accepted": 1, "angle_from_the_leaving_atom": 93}, {"atoms": "Si2–O13", "group": "OH", "length_ang": 2.387, "bond_order": 0.2, "charge": -0.88, "hydrogen_bonds_accepted": 2, "angle_from_the_leaving_atom": 79}]}, {"point": "intermediate 1", "what": "an adduct", "molecules": "Si₂C₂H₁₁O₆⁻ + 3 H₂O", "free_energy_at_25_C_kJ_per_mol": {"ωB97M-V": 40.9, "PBE0-D3(BJ)": 43.5, "r²SCAN-D4": 35.9, "LC-ωPBE-D3(BJ)": 49.1, "ωB97M-V in C-PCM": 31.4}, "energy_without_thermal_terms_by_ωB97M-V_kJ_per_mol": -47.8, "centre": "Si2", "centre's_charge": 1.67, "centre's_neighbours": [{"atoms": "Si2–O5", "group": "O(Si), which leaves", "length_ang": 1.685, "bond_order": 0.66, "charge": -1.01, "hydrogen_bonds_accepted": 0}, {"atoms": "Si2–C1", "group": "CH₃", "length_ang": 1.887, "bond_order": 0.79, "charge": -0.9, "angle_from_the_leaving_atom": 119}, {"atoms": "Si2–C3", "group": "CH₃", "length_ang": 1.888, "bond_order": 0.78, "charge": -0.91, "angle_from_the_leaving_atom": 121}, {"atoms": "Si2–O4", "group": "OH", "length_ang": 1.836, "bond_order": 0.5, "charge": -0.91, "hydrogen_bonds_accepted": 1, "angle_from_the_leaving_atom": 86}, {"atoms": "Si2–O13", "group": "OH", "length_ang": 1.916, "bond_order": 0.43, "charge": -0.85, "hydrogen_bonds_accepted": 2, "angle_from_the_leaving_atom": 85}]}, {"point": "saddle 2", "what": "Between the two ends of its descents, Si2–O5 breaks.", "unstable_mode_per_cm": "130i", "that_mode_mostly_changes": ["Si2–O5"], "free_energy_at_25_C_kJ_per_mol": {"ωB97M-V": 52.7, "PBE0-D3(BJ)": 60.7, "r²SCAN-D4": 52.8, "LC-ωPBE-D3(BJ)": 64.0, "ωB97M-V in C-PCM": 52.7}, "energy_without_thermal_terms_by_ωB97M-V_kJ_per_mol": -34.7, "centre": "Si2", "centre's_charge": 1.69, "centre's_neighbours": [{"atoms": "Si2–O5", "group": "O(Si), which leaves", "length_ang": 2.374, "bond_order": 0.2, "charge": -1.07, "hydrogen_bonds_accepted": 1}, {"atoms": "Si2–C1", "group": "CH₃", "length_ang": 1.866, "bond_order": 0.81, "charge": -0.91, "angle_from_the_leaving_atom": 83}, {"atoms": "Si2–C3", "group": "CH₃", "length_ang": 1.87, "bond_order": 0.81, "charge": -0.91, "angle_from_the_leaving_atom": 83}, {"atoms": "Si2–O4", "group": "OH", "length_ang": 1.729, "bond_order": 0.64, "charge": -0.95, "hydrogen_bonds_accepted": 0, "angle_from_the_leaving_atom": 170}, {"atoms": "Si2–O11", "group": "OH", "length_ang": 1.703, "bond_order": 0.67, "charge": -0.84, "hydrogen_bonds_accepted": 2, "angle_from_the_leaving_atom": 78}]}, {"point": "the products' complex", "molecules": "SiC₂H₈O₂ + SiH₃O₄⁻ + 3 H₂O", "free_energy_at_25_C_kJ_per_mol": {"ωB97M-V": -3.6, "PBE0-D3(BJ)": -8.1, "r²SCAN-D4": -13.2, "LC-ωPBE-D3(BJ)": 1.8, "ωB97M-V in C-PCM": -5.6}, "energy_without_thermal_terms_by_ωB97M-V_kJ_per_mol": -86.9, "centre": "Si2", "centre's_charge": 1.71, "centre's_neighbours": [{"atoms": "Si2–O5", "group": "O(Si), which leaves", "length_ang": 4.535, "bond_order": 0, "charge": -1.09, "hydrogen_bonds_accepted": 2}, {"atoms": "Si2–C1", "group": "CH₃", "length_ang": 1.851, "bond_order": 0.83, "charge": -0.92}, {"atoms": "Si2–C3", "group": "CH₃", "length_ang": 1.858, "bond_order": 0.81, "charge": -0.93}, {"atoms": "Si2–O4", "group": "OH", "length_ang": 1.666, "bond_order": 0.73, "charge": -0.91, "hydrogen_bonds_accepted": 1}, {"atoms": "Si2–O10", "group": "OH", "length_ang": 1.665, "bond_order": 0.74, "charge": -0.9, "hydrogen_bonds_accepted": 1}]}], "barrier": {"at_25_C_kJ_per_mol": {"ωB97M-V": 77.1, "PBE0-D3(BJ)": 86.6, "r²SCAN-D4": 83.6, "LC-ωPBE-D3(BJ)": 83.0, "ωB97M-V in C-PCM": 83.1}, "range_over_the_methods_kJ_per_mol": 9.5, "that_range_as_percent_of_ωB97M-V's_barrier": 12, "by_ωB97M-V_it_runs": "from the reactants' complex to saddle 2", "its_parts_by_ωB97M-V_kJ_per_mol": {"energy_in_a_vacuum": 73.4, "the_continuum": -6.1, "zero_point_energy": 2.5, "thermal_enthalpy": -4.2, "minus_T_times_entropy": 11.5}, "the_same_rise_by_the_structures'_B3LYP-D4_kJ_per_mol": 96.2}, "rates": [{"celsius": 25, "barrier_by_ωB97M-V_kJ_per_mol": 77.1, "log10_of_the_rate_per_second_with_1_mol_per_L_of_etchant": {"ωB97M-V": -0.7, "PBE0-D3(BJ)": -2.4, "r²SCAN-D4": -1.8, "LC-ωPBE-D3(BJ)": -1.8, "ωB97M-V in C-PCM": -1.8}, "log10_of_the_dilute_rate_constant_from_the_separate_reactants_by_ωB97M-V_L_per_mol_s": 3.6}, {"celsius": 80, "barrier_by_ωB97M-V_kJ_per_mol": 78.7, "log10_of_the_rate_per_second_with_1_mol_per_L_of_etchant": {"ωB97M-V": 1.2, "PBE0-D3(BJ)": -0.2, "r²SCAN-D4": 0.3, "LC-ωPBE-D3(BJ)": 0.4, "ωB97M-V in C-PCM": 0.4}}], "net_reaction": {"about": "That bond's reaction with the neutral reagent, between separate molecules in the continuum with no explicit water, each at 1 mol/L but for water, which is pure. Against eight measured equilibria, ωB97M-V's net reactions are 28 kJ/mol (109%) too favourable for the four in which HF replaces a borate's OH, and 6 (47%) off on average for the rest.", "smiles": "C[Si](C)(O)O[Si](O)(O)O + O >> C[Si](C)(O)O + O[Si](O)(O)O", "free_energy_at_25_C_kJ_per_mol": {"ωB97M-V": 3.6, "PBE0-D3(BJ)": 4.1, "r²SCAN-D4": 2.8, "LC-ωPBE-D3(BJ)": 6.0, "CCSD(T)": 4.8, "ωB97M-V in C-PCM": 3.8}, "energy_without_thermal_terms_by_ωB97M-V_kJ_per_mol": 22.8}, "starts_in_the_search": 10438, "series": ["Si–OSi(OH)₃, with OH or CH₃ on the centre, in which what changes is the number of CH₃ groups on the centre", "Si(CH₃)₂(OH)–OSi(OH)₃ with each etchant"], "structures_ang": {"the separate cluster": ["C -1.664 -0.910 -0.909", "Si -0.619 0.606 -0.690", "C -1.565 2.160 -0.373", "O 0.305 0.890 -2.043", "O 0.395 0.354 0.603", "Si 1.507 -0.629 1.241", "O 2.717 0.199 1.962", "O 0.925 -1.511 2.490", "O 2.026 -1.560 -0.007", "H -2.238 -1.118 0.008", "H -1.037 -1.790 -1.127", "H -2.376 -0.781 -1.740", "H -0.884 3.019 -0.255", "H -2.253 2.375 -1.207", "H -2.163 2.066 0.548", "H 0.799 0.147 -2.421", "H 3.251 0.804 1.426", "H 0.165 -2.091 2.334", "H 2.707 -2.229 0.160"], "the reactants' complex": ["C 1.709 0.099 2.932", "Si 1.452 0.641 1.177", "C 2.888 1.581 0.477", "O 0.128 1.648 1.056", "O 1.152 -0.711 0.274", "Si 0.278 -1.192 -1.043", "O 0.788 -2.714 -1.442", "O -1.287 -1.197 -0.757", "O 0.716 -0.220 -2.312", "O -2.849 -3.317 -0.982", "O -0.403 2.260 -1.658", "O -2.684 0.703 -1.982", "O -2.087 0.120 1.379", "H 2.557 -0.601 3.005", "H 1.921 0.963 3.582", "H 0.811 -0.410 3.320", "H 3.800 0.963 0.495", "H 2.693 1.875 -0.567", "H 3.082 2.494 1.063", "H -0.734 1.201 1.271", "H 1.735 -2.837 -1.603", "H -1.296 1.857 -1.774", "H 0.420 0.715 -2.212", "H -2.237 -2.526 -0.923", "H -2.877 -3.537 -1.924", "H -0.230 2.187 -0.693", "H -2.196 -0.051 -1.534", "H -3.420 0.913 -1.389", "H -2.022 -0.449 2.160", "H -1.806 -0.455 0.602"], "saddle 1": ["C -0.126 2.519 -1.064", "Si -0.454 1.113 0.122", "C 0.158 1.259 1.883", "O -2.174 1.279 0.379", "O -0.618 -0.390 -0.549", "Si -0.488 -1.997 -0.408", "O 0.345 -2.580 -1.691", "O 0.214 -2.415 1.014", "O -1.971 -2.693 -0.438", "O -3.632 -0.943 0.820", "O 2.001 -0.664 -2.558", "O 2.565 -1.186 1.307", "O 1.827 0.591 -0.351", "H 0.805 3.052 -0.817", "H -0.021 2.129 -2.090", "H -0.954 3.245 -1.062", "H 0.180 0.262 2.352", "H 1.169 1.684 1.950", "H -0.528 1.886 2.475", "H -2.450 2.092 0.826", "H 0.978 -1.920 -2.096", "H 1.118 -2.023 1.179", "H -2.659 -2.155 0.032", "H -3.665 -1.095 1.777", "H 1.577 -0.135 -3.249", "H 1.945 -0.090 -1.694", "H 2.320 -0.433 0.631", "H 3.284 -1.683 0.892", "H 2.369 1.388 -0.281", "H -3.115 -0.099 0.708"], "intermediate 1": ["C -0.091 2.598 -1.160", "Si -0.249 1.091 -0.036", "C 0.002 1.285 1.825", "O -2.076 1.232 0.088", "O -0.518 -0.427 -0.717", "Si -0.523 -2.028 -0.567", "O 0.313 -2.687 -1.819", "O 0.100 -2.493 0.883", "O -2.037 -2.646 -0.654", "O -3.548 -0.854 0.705", "O 2.191 -0.805 -2.402", "O 2.446 -1.212 1.324", "O 1.606 0.684 -0.294", "H 0.882 3.105 -1.059", "H -0.175 2.265 -2.210", "H -0.889 3.338 -0.988", "H -0.171 0.309 2.311", "H 1.018 1.611 2.095", "H -0.721 1.992 2.262", "H -2.358 2.062 0.495", "H 1.052 -2.099 -2.128", "H 0.974 -2.088 1.126", "H -2.694 -2.091 -0.154", "H -3.483 -0.996 1.661", "H 3.110 -1.090 -2.285", "H 2.002 -0.198 -1.621", "H 2.490 -0.848 2.221", "H 2.170 -0.438 0.738", "H 2.166 1.461 -0.160", "H -2.987 -0.034 0.519"], "saddle 2": ["C -0.858 0.325 -2.476", "Si 0.817 0.218 -1.660", "C 1.733 -1.411 -1.732", "O 1.778 1.207 -2.701", "O -0.423 -0.868 0.049", "Si 0.227 -1.374 1.409", "O -0.762 -1.330 2.732", "O 0.660 -2.981 1.408", "O 1.588 -0.479 1.758", "O -1.099 2.284 1.020", "O 1.113 1.231 -0.324", "O -1.096 1.270 3.555", "O -2.775 0.205 0.257", "H -1.416 1.190 -2.085", "H -0.735 0.473 -3.561", "H -1.465 -0.574 -2.308", "H 2.285 -1.497 -2.682", "H 2.472 -1.472 -0.916", "H 1.054 -2.270 -1.638", "H 1.865 0.884 -3.609", "H -0.914 -0.422 3.091", "H 1.105 -3.287 0.605", "H 1.644 0.271 1.126", "H -1.041 1.714 2.668", "H 1.715 1.955 -0.558", "H -3.177 -0.160 1.059", "H -0.313 1.574 4.039", "H -1.807 1.659 0.735", "H -1.878 -0.269 0.172", "H -0.297 1.935 0.566"], "the products' complex": ["C 0.062 -2.626 2.081", "Si 0.005 -1.856 0.399", "C -0.290 -3.046 -0.997", "O 1.468 -1.089 0.186", "O 0.828 2.559 -0.235", "Si 0.714 2.211 1.311", "O 1.864 1.123 1.822", "O -0.777 1.633 1.757", "O 0.950 3.570 2.231", "O -1.217 -0.725 0.418", "O -2.038 0.264 -1.931", "O -1.348 2.846 -1.620", "O 1.603 0.653 -1.848", "H -0.878 -3.159 2.298", "H 0.891 -3.347 2.154", "H 0.207 -1.856 2.856", "H -1.256 -3.563 -0.876", "H -0.303 -2.516 -1.964", "H 0.506 -3.807 -1.037", "H 1.566 -0.542 -0.643", "H 1.835 0.268 1.336", "H -1.017 0.776 1.330", "H 0.875 3.472 3.191", "H -1.533 -0.382 -0.464", "H -1.781 1.227 -1.888", "H -1.512 -0.108 -2.655", "H -1.099 3.313 -2.431", "H -0.493 2.777 -1.073", "H 1.307 1.418 -1.251", "H 0.862 0.511 -2.457"]}, "run_times": ["search by a learned potential (OrbMol-v2) plus a model of solvation (30 atoms): 1,043 s on 32 vCPUs (AMD EPYC).", "convergence of saddles, with the descents to their ends, by B3LYP-D4 in C-PCM water, in PySCF, 2 runs (30 atoms): 765 to 1,210 s each on 8 vCPUs (AMD EPYC).", "relaxation of the lowest candidates by B3LYP-D4 in C-PCM water, in PySCF, 4 runs (19 to 30 atoms): 268 to 580 s each on 8 vCPUs (AMD EPYC, Intel Xeon).", "vibrations by B3LYP-D4 in C-PCM water, in PySCF, 5 runs (30 atoms): 557 to 832 s each on 32 vCPUs (AMD EPYC, Intel Xeon).", "search by a learned potential (OrbMol-v2) plus a model of solvation, 3 runs (11 to 19 atoms): 90 to 298 s each on 16 vCPUs (AMD EPYC).", "vibrations by B3LYP-D4 in C-PCM water, in PySCF (19 atoms): 309 s on 16 vCPUs (Intel Xeon).", "relaxation of the lowest candidates by B3LYP-D4 in C-PCM water, in PySCF, 4 runs (3 to 13 atoms): 17 to 119 s each on 4 vCPUs (AMD EPYC).", "vibrations by B3LYP-D4 in C-PCM water, in PySCF, 4 runs (3 to 13 atoms): 7 to 189 s each on 4 vCPUs (AMD EPYC).", "search by a learned potential (OrbMol-v2) plus a model of solvation, 2 runs (3 to 9 atoms): 10 to 208 s each on 4 vCPUs (AMD EPYC).", "def2-TZVPD single points in PySCF, in four functionals in SMD water, and in ωB97M-V also in C-PCM and a vacuum, 5 runs (30 atoms): 609 to 708 s each on 8 vCPUs (AMD EPYC, Intel Xeon).", "def2-TZVPD single points in PySCF, in four functionals in SMD water, and in ωB97M-V also in C-PCM and a vacuum, 5 runs (3 to 19 atoms): 18 to 673 s each on 4 vCPUs (AMD EPYC, Intel Xeon)."]}